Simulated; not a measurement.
{"formula": "Sr4Cr3O10", "space_group": "I4/mmm", "property": "phonon spectrum", "method": {"name": "harmonic phonons by finite displacements in r²SCAN+U", "program": "The DFT code for the forces and phonopy 4.13 for the interpolation, with our own scripts for the force constants and sums", "known_error": "Our tests against measurement had no spectrum whose electrons changed their state."}, "notes": ["Those differ slightly, which adds to the error of any difference between the runs, and can by itself fail a check.", "Wavevectors q are in the reciprocal axes of the conventional cell.", "The remaining notes are on the crystal's structure and ground state.", "r²SCAN+U can choose the wrong magnetic order, or give one to a crystal that really has none."], "caution": "Some of these results are doubtful; see the notes after them.", "values": {"has_imaginary_modes": null, "highest_frequency_cm-1": null, "mean_frequency_cm-1": null, "zero_point_energy_meV_per_atom": null, "vibrational_entropy_J_per_K_mol_atoms": null, "isochoric_heat_capacity_J_per_K_mol_atoms": null}, "structure": {"cell": {"a": 3.858, "c": 27.245}, "sites": [["Sr", "4e", 0, 0, 0.2998], ["Sr", "4e", 0, 0, 0.4324], ["Cr", "2a", 0, 0, 0], ["Cr", "4e", 0, 0, 0.1383], ["O", "4c", 0, 0.5, 0], ["O", "4e", 0, 0, 0.0685], ["O", "4e", 0, 0, 0.2074], ["O", "8g", 0, 0.5, 0.1374]], "relaxed_in": "r²SCAN+U (U = 1 eV on Cr)", "starting_structure": "a calculated one from the Open Quantum Materials Database"}, "ground_state": {"method": "r²SCAN+U", "program": "dft", "energy_above_hull_meV_per_atom": 20, "magnetic_order": "antiferromagnetic"}, "notes_on_the_results": {"notes": ["The spectrum isn't settled, since shifts of the atoms by about 0.003 Å changed the energy or the moments by more than harmonic forces allow.", "So the following numbers, which the forces give all the same, don't count as values. They may be far off, and show neither that the crystal is stable nor that it would distort. They were found by frozen waves at 5 distinct wavevectors, interpolated by phonopy from a superlattice that is at least 7 Å across. Its magnetic state has less symmetry than its space group, as has any distortion that comes with it, which can split modes, and where it makes two kinds of one named point, the softer is listed. The lowest mode is 871i cm⁻¹ at q = (1/2, 1/2, 0).", "At Γ the optical modes are at 71, 84, 90, 91, 123, 124, 146, 156, 162, 168, 179, 180, 182, 183, 191, 196, 221, 223, 226, 272, 284, 288, 295, 298, 317, 317, 319, 320, 324, 326, 336, 337, 343, 345, 346, 365, 459, 496, 496, 499, 505, 515, 517, 533, 533, 601, 613 and 623 cm⁻¹. The whole spectrum's top is 1194 cm⁻¹.", "On the zone's boundary, where a wave doubles the cell, the lowest mode at each point is 871i cm⁻¹ at q = (1/2, 1/2, 0), 40 cm⁻¹ at q = (0, 0, 1) and 102 cm⁻¹ at q = (1/2, 0, 1/2).", "With every imaginary mode, which is 1.5% of all, taken as a real one of the same size, the sums over the zone give a mean frequency of 329 cm⁻¹, a zero-point energy of 61.1 meV per atom, and at 298 K an entropy of 20.8 and a heat capacity of 19.8 J/(K·mol of atoms).", "The remaining notes are on the crystal's structure and ground state.", "In our tests on oxides of tetravalent or pentavalent Cr, so narrow a gap in r²SCAN with a U was typically a quarter of HSE06's. So it may be several times too narrow, though the only one that we could set against measurement was too wide."]}, "run_times": {"this_property": ["r²SCAN+U single point, 75 runs (spin-polarised): from 49 s (34 atoms, 160 k-points) to 55 min (68 atoms, 80 k-points) on 16 vCPUs, summing to 14 h.", "r²SCAN+U single point, with its SCF unconverged (68 atoms, 80 k-points, spin-polarised): 1.7 h on 16 vCPUs (AMD EPYC).", "r²SCAN+U single point (68 atoms, 80 k-points, spin-polarised): 1.8 h on 16 vCPUs (AMD EPYC).", "PBEsol+U single point, 4 runs (34 atoms, 36 k-points, spin-polarised): 29 to 92 s each on 4 vCPUs (AMD EPYC), summing to 3.3 min.", "PBEsol+U single point, 5 runs (34 atoms, spin-polarised): from 18 s (36 k-points) to 50 s (160 k-points) on 16 vCPUs (AMD EPYC), summing to 2.5 min.", "PBEsol+U search for the lowest filling of the orbitals, 2 runs (34 atoms, 9 k-points, spin-polarised, light settings): 3.6 to 7.0 min each on 4 vCPUs (AMD EPYC).", "PBEsol+U single point (34 atoms, 36 k-points, spin-polarised): 44 s on 4 vCPUs (AMD EPYC).", "PBEsol+U single point (34 atoms, 36 k-points, spin-polarised): 44 s on 16 vCPUs (AMD EPYC).", "PBEsol+U relaxation, 4 runs (34 atoms, spin-polarised): from 26 s (60 k-points, 2 steps) to 56 s (60 k-points, 5 steps) on 16 vCPUs (AMD EPYC), summing to 2.7 min.", "PBEsol+U single point with band energies, 2 runs (34 atoms, 100 k-points, spin-polarised): 49 s (bands at 41 k-points) and 67 s (bands at 127 k-points) on 16 vCPUs (AMD EPYC).", "PBEsol+U DFPT permittivity and Born charges with their ground state (34 atoms, 100 k-points, 120-point k-mesh for the field's response in a reduced basis, spin-polarised): 15 min on 32 vCPUs (AMD EPYC).", "phonopy, phonon spectrum and thermal properties from given force constants (17 atoms): 2 s on 4 vCPUs (AMD EPYC).", "Together these used 298 vCPU-hours."]}}